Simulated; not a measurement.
{"formula": "Tl2Mn2SnS6", "space_group": "C2/m", "property": "magnetic ground state among collinear orders", "method": {"name": "r²SCAN", "program": "dft", "known_error": "On metals of V to Ni other than oxides and halides in our tests, it told rightly whether a magnet has a net moment or is an antiferromagnet in 82 of 96, made strong magnets' net moments 14% too large on average, and gave moments to 13 of 22 that have no magnetic order. Its competing phases and elements may have used any of our builds. Put on one zero, their energies agreed within 0.13 meV per atom in nine of ten, but about one magnetic run in fifty ended in another state."}, "notes": ["The moments are spins alone, and a site's is that within a sphere whose radius is about 0.4 of its atom's shortest bond.", "A label such as S1 counts that element's sites, in the structure's order.", "The values with spin–orbit coupling rest on a further run, with no atom moved and the spins started along c. All the others leave it out.", "The polarisation is averaged over about 0.1 eV.", "Without a U, r²SCAN can turn an insulating sulfide or selenide with moments into a metal, as r²SCAN did GaV₄S₈ in our tests, though most such metals had no gap in HSE06 either.", "r²SCAN can give a metal moments that are too large, or that the real one lacks, and can choose the wrong order."], "caution": "Some of these results are doubtful; see the notes after them.", "structure": {"cell": {"a": 6.243, "b": 10.978, "c": 7.759, "beta": 104.38}, "sites": [["Tl", "4g", 0, 0.1631, 0], ["Mn", "4h", 0, 0.3321, 0.5], ["Sn", "2c", 0, 0, 0.5], ["S", "4i", 0.285, 0, 0.3157], ["S", "8j", 0.2332, 0.1709, 0.6821]], "relaxed_in": "r²SCAN", "starting_structure": "a calculated one from the Alexandria database"}, "values": {"magnetic_order": "ferromagnetic", "kind_of_order_is_decided_in_this_method": true, "net_moment_μB_per_formula_unit": 8.0, "magnetisation_T": 0.36, "site_moments_μB": {"Mn": 3.81, "Sn": 0.04, "S1": -0.04, "S2": -0.06}, "spin_polarisation_at_fermi_level_percent": 100, "whole_band_gap_of_the_insulating_spin_eV": 0.77, "with_spin_orbit": {"sizes_of_spin_moments_μB": {"Mn": 3.8}, "net_spin_moment_μB_per_formula_unit": 7.99}, "without_it_on_the_same_k_points": {"sizes_of_spin_moments_μB": {"Mn": 3.81}, "net_spin_moment_μB_per_formula_unit": 8.0}, "list_of_orders": [{"order": "parallel spins", "energy_meV_per_magnetic_atom": 0}, {"order": "spins opposed in none of the Mn–Mn pairs at 3.61 Å, none at 3.69 Å and half at 7.76 Å", "energy_meV_per_magnetic_atom": 19.7}, {"order": "spins opposed in all of the Mn–Mn pairs at 3.61 Å, none at 3.69 Å and none at 7.76 Å", "energy_meV_per_magnetic_atom": 29}, {"order": "spins opposed in half of the Mn–Mn pairs at 3.61 Å, none at 3.69 Å and all at 7.76 Å", "energy_meV_per_magnetic_atom": 40}]}, "ground_state": {"method": "r²SCAN", "program": "dft", "energy_above_hull_meV_per_atom": 27}, "notes_on_the_results": {"notes": ["By their coarse meshes of k-points, the list's energies can be several meV off.", "This is the lowest state found from 13 collinear starts. The list's distances and energies, per Mn, are from rougher runs with fewer k-points, on the structure relaxed from parallel spins. With the two compared states relaxed and with the full k-points, the best other state of short period (spins opposed in all of the pairs at 3.61 Å, none at 3.69 Å and none at 7.76 Å) lies 18.8 meV per Mn higher. An order that turns over less often, as with two layers up and two down, or unevenly, as with one spin in four, lies closer to parallel spins, at +16.9 meV per Mn with the full k-points, but isn't counted as the best other state. The list leaves out further states, from +41 up.", "It is a half-metal, with its gap in the minority spin."]}}